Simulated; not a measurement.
{"formula": "CaSO4·2H2O", "space_group": "C2/c", "property": "band gap under pressure", "method": {"name": "r²SCAN+rVV10, from cells of slightly less and more volume with the shape and atoms relaxed, at 0 K", "program": "dft", "known_error": "In our tests of r²SCAN on nine mostly stiff crystals without moments, the gap's dE/d ln V was on average 1.0 eV from the measured one and its dE/dP 7 meV per GPa, though a soft crystal's error per GPa can be many times that."}, "notes": ["Its molecules, chains or layers are only weakly bound to one another, so the modulus, and any slope per GPa, is rough.", "The remaining notes are on the crystal's structure and ground state.", "The gap in r²SCAN+rVV10 is typically 20 to 30% too narrow, by our tests."], "caution": "The crystal's structure or ground state is in some doubt; see the notes after the results.", "structure": {"cell": {"a": 6.224, "b": 15.019, "c": 5.647, "beta": 115.06}, "sites": [["Ca", "4e", 0, 0.1681, 0.25], ["H", "8f", 0.2366, 0.4133, 0.244], ["H", "8f", 0.2492, 0.0024, 0.5886], ["S", "4e", 0, 0.6731, 0.25], ["O", "8f", 0.0866, 0.2712, 0.5929], ["O", "8f", 0.2036, 0.3827, 0.9205], ["O", "8f", 0.2195, 0.0662, 0.5775]], "relaxed_in": "r²SCAN+rVV10", "starting_structure": "a measured one from the Crystallography Open Database"}, "values": {"gap_slope_with_pressure_meV_per_GPa": 124, "gap_slope_with_log_volume_eV": -6.15, "least_direct_gap_slope_with_log_volume_eV": -6.33, "hydrostatic_bulk_modulus_GPa": 49.7}, "measured": ["The measured bulk modulus is 42 GPa (quoted by Schmitt, Treatise on Geophysics, 2015).", "Crystals usually soften as they warm, so a modulus that is measured at room temperature tends to lie below the true one at 0 K.", "Measured: bulk modulus 40 GPa (gypsum)."], "ground_state": {"method": "r²SCAN+rVV10", "program": "dft", "energy_above_hull_meV_per_atom": 2, "band_gap_eV": 6.56, "magnetic_order": "none"}, "notes_on_the_results": {"notes": ["With 2% less and more volume (steps of 0.02 in ln V), and the shape and atoms relaxed, the pressure changes by +1.05 and −0.94 GPa, which is a bulk modulus of 49.7 GPa. Each 1% of volume changes a by 0.31%, b by 0.23% and c by 0.30%, and the angles too.", "The r²SCAN+rVV10 gap changes by +123 meV when squeezed and by −123 meV when stretched, so dE/d ln V is −6.15 eV and dE/dP is 123.6 meV per GPa.", "The least direct gap changes by +126 meV when squeezed and by −127 meV when stretched, so its dE/d ln V is −6.33 eV and its dE/dP is 127.2 meV per GPa.", "The remaining notes are on the crystal's structure and ground state.", "Learned potentials relaxed some other structures of this formula and put them higher, and DFT didn't calculate them, so one may still be lower."]}, "run_times": {"this_property": ["r²SCAN+rVV10 relaxation in a fixed cell, 9 runs (24 atoms, 192 k-points): from 12 s (1 step) to 28 s (7 steps) on 16 vCPUs (AMD EPYC), summing to 3.3 min.", "r²SCAN+rVV10 single point with band energies, 3 runs (24 atoms, bands at 58 k-points): from 8 s (40 k-points) to 10 s (48 k-points) on 16 vCPUs (AMD EPYC), summing to 27 s.", "Together these used 60 vCPU-minutes."]}}